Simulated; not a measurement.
{"formula": "Na5P3O10", "space_group": "C2/c", "property": "Bader charges", "method": {"name": "r²SCAN, with Bader's analysis of the density", "program": "our DFT code", "known_error": "In our tests on over 100 crystals, our DFT code's and VASP's mean charges of an element differed by 0.01 e in the median, and by about 0.3 e at most, in perchlorates, where our DFT code's match a calculation with all the electrons."}, "notes": ["A Bader charge is not an oxidation state: in a salt it's usually smaller, and in an alloy it also counts how the atoms share the space.", "Our own script averages the atoms' charges, and gives any maximum of the density on a bond between two like atoms of a non-metal or metalloid to those atoms.", "The remaining notes are on the crystal's structure and ground state.", "The gap in r²SCAN is typically 20 to 30% too narrow, by our tests."], "values": {"mean_charges_e": {"Na": 0.9, "P": 3.84, "O": -1.6}, "mean_basin_volumes_Å3": {"Na": 8.7, "P": 2.9, "O": 17.7}}, "structure": {"cell": {"a": 15.918, "b": 5.201, "c": 11.186, "beta": 92.75}, "sites": [["Na", "4c", 0.25, 0.25, 0], ["Na", "8f", 0.038, 0.2395, 0.9603], ["Na", "8f", 0.1586, 0.2334, 0.7084], ["P", "4e", 0, 0.1977, 0.25], ["P", "8f", 0.1468, 0.3034, 0.4015], ["O", "8f", 0.0393, 0.0483, 0.1525], ["O", "8f", 0.0664, 0.399, 0.3071], ["O", "8f", 0.1186, 0.4094, 0.5197], ["O", "8f", 0.1501, 0.0135, 0.3931], ["O", "8f", 0.22, 0.447, 0.3525]], "relaxed_in": "r²SCAN", "starting_structure": "a measured one from the Crystallography Open Database"}, "ground_state": {"method": "r²SCAN", "program": "our DFT code", "energy_above_hull_meV_per_atom": 0, "magnetic_order": "none"}, "notes_on_the_results": {"notes": ["The remaining notes are on the crystal's structure and ground state.", "Another structure of this formula, a measured one (COD 2310801) in space group C2/c too but with its atoms arranged differently, lies 7 meV per atom above the crystal."]}, "run_times": {"this_property": ["Our DFT code, r²SCAN single point with Bader charges (36 atoms, 96 k-points): 26 s on 16 vCPUs (AMD EPYC)."]}}